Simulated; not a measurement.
{"formula": "Lu3Ni5O12", "space_group": "Ia-3d", "property": "Bader charges", "method": {"name": "r²SCAN+U (U = 2.4 eV on Ni), with Bader's analysis of the density", "program": "our DFT code", "known_error": "In our tests on over 100 crystals, our DFT code's and VASP's mean charges of an element differed by 0.01 e in the median, and by about 0.3 e at most, in perchlorates, where our DFT code's match a calculation with all the electrons."}, "notes": ["A Bader charge is not an oxidation state: in a salt it's usually smaller, and in an alloy it also counts how the atoms share the space.", "Our own script averages the atoms' charges, and gives any maximum of the density on a bond between two like atoms of a non-metal or metalloid to those atoms.", "The remaining notes are on the crystal's structure and ground state.", "In our tests on oxides of divalent Mn or Ni, the gap in r²SCAN with a U was mostly too narrow, by up to 1.8 eV.", "r²SCAN+U can choose the wrong magnetic order, or give one to a crystal that really has none."], "caution": "The crystal's structure or ground state is in some doubt; see the notes after the results.", "values": {"mean_charges_e": {"Lu": 2.25, "Ni": 1.48, "O": -1.18}, "mean_basin_volumes_Å3": {"Lu": 11.4, "Ni": 8.7, "O": 11.9}}, "structure": {"cell": {"a": 12.072}, "sites": [["Lu", "24c", 0.125, 0, 0.25], ["Ni", "16a", 0, 0, 0], ["Ni", "24d", 0.375, 0, 0.25], ["O", "96h", 0.0256, 0.0568, 0.6497]], "relaxed_in": "r²SCAN+U (U = 2.4 eV on Ni)", "starting_structure": "a calculated one from the Alexandria database"}, "ground_state": {"method": "r²SCAN+U", "program": "our DFT code", "energy_above_hull_meV_per_atom": 116, "magnetic_order": "antiferromagnetic", "kind_of_order_is_decided_in_this_method": false}, "notes_on_the_results": {"notes": ["The remaining notes are on the crystal's structure and ground state.", "The magnetic order is undecided, since the order that was lowest in rougher runs has no final run on this structure.", "The pattern of the opposed spins is in doubt, since the order that was lowest in rougher runs seems to lack a change of structure by which the ground state gained.", "In its magnetic order, a distortion strains the crystal by up to 0.2% and shifts atoms by up to 0.09 Å, which is averaged out in the structure that is given."]}, "run_times": {"this_property": ["Our DFT code, r²SCAN+U single point with Bader charges (80 atoms, 45 k-points, spin-polarised): 9.5 min on 16 vCPUs (Intel Xeon)."]}}